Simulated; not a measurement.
{"formula": "Ga4SiO8", "space_group": "C2/m", "property": "band gap under pressure", "method": {"name": "r²SCAN, from cells of slightly less and more volume with the shape and atoms relaxed, at 0 K", "program": "dft", "known_error": "In our tests of r²SCAN on nine mostly stiff crystals without moments, the gap's dE/d ln V was on average 1.0 eV from the measured one and its dE/dP 7 meV per GPa, though a soft crystal's error per GPa can be many times that."}, "notes": ["The remaining notes are on the crystal's structure and ground state.", "The gap in r²SCAN is typically 20 to 30% too narrow, by our tests."], "structure": {"cell": {"a": 12.291, "b": 2.942, "c": 9.311, "beta": 126.2}, "sites": [["Ga", "4i", 0.2435, 0, 0.6434], ["Ga", "4i", 0.461, 0, 0.2774], ["Si", "2a", 0, 0, 0], ["O", "4i", 0.1156, 0, 0.7031], ["O", "4i", 0.1523, 0, 0.2066], ["O", "4i", 0.3544, 0, 0.5367], ["O", "4i", 0.4447, 0, 0.0681]], "relaxed_in": "r²SCAN", "starting_structure": "a calculated one from the Alexandria database"}, "values": {"gap_slope_with_pressure_meV_per_GPa": 49.0, "gap_slope_with_log_volume_eV": -8.59, "least_direct_gap_slope_with_log_volume_eV": -8.89, "hydrostatic_bulk_modulus_GPa": 175}, "ground_state": {"method": "r²SCAN", "program": "dft", "energy_above_hull_meV_per_atom": 65, "band_gap_eV": 3.41, "magnetic_order": "none"}, "notes_on_the_results": {"notes": ["With 2% less and more volume (steps of 0.02 in ln V), and the shape and atoms relaxed, the pressure changes by +3.59 and −3.42 GPa, which is a bulk modulus of 175 GPa. Each 1% of volume changes a by 0.60%, b by 0.17% and c by 0.23%, and the angles too.", "The r²SCAN gap changes by +175 meV when squeezed and by −168 meV when stretched, so dE/d ln V is −8.59 eV and dE/dP is 49.0 meV per GPa.", "The least direct gap changes by +182 meV when squeezed and by −174 meV when stretched, so its dE/d ln V is −8.89 eV and its dE/dP is 50.7 meV per GPa."]}, "run_times": {"this_property": ["r²SCAN relaxation in a fixed cell, 7 runs (13 atoms, 300 k-points): from 9 s (2 steps) to 20 s (5 steps) on 16 vCPUs (AMD EPYC), summing to 1.7 min.", "r²SCAN single point with band energies, 3 runs (13 atoms, 81 k-points): from 11 s (bands at 64 k-points) to 12 s (bands at 65 k-points) on 4 vCPUs (AMD EPYC), summing to 35 s.", "Together these used 30 vCPU-minutes."]}}